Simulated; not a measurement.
{"formula": "GaV2O6", "space_group": "Cm", "property": "surface energy and band edges", "of": {"face": "(2 0 3)", "terminations": ["2 O (out of VO3), with VO2 (out of VO3) at 0.30 Å and Ga at 0.95 Å beneath it as cut", "O (out of VO3), with VO (out of VO3) at 0.34 Å and Ga at 1.37 Å beneath it as cut"]}, "method": {"name": "r²SCAN+U (U = 1 eV on V) on a slab", "program": "dft"}, "notes": ["The cut isn't flat, but goes round some atoms.", "The cut breaks 9.0 V–O (1.87 to 2.08 Å) and 3.6 Ga–O (2.27 Å) bonds per nm², for the two new faces together.", "The slab's two sides differ, so its energy and stress are their means, and any pair of numbers is in the order of the terminations.", "With a U, the d or f electrons at a face may have several states, and no other was sought.", "The slab is bare and stoichiometric. A learned potential (PET-OMat) chose its cut.", "The remaining notes are on the crystal's structure and ground state.", "r²SCAN+U can choose the wrong magnetic order, or give one to a crystal that really has none.", "A U can give moments to a compound with one d electron that really has none, as it does the metal SrVO₃, and VO₂, whose ions really pair."], "caution": "Some of these results are doubtful; see the notes after them.", "structure": {"cell": {"a": 9.725, "b": 3.319, "c": 6.968, "beta": 95.01}, "sites": [["Ga", "2a", 0, 0, 0], ["V", "2a", 0.2427, 0, 0.6736], ["V", "2a", 0.7269, 0, 0.294], ["O", "2a", 0.091, 0, 0.765], ["O", "2a", 0.1722, 0, 0.3825], ["O", "2a", 0.3675, 0, 0.8583], ["O", "2a", 0.5891, 0, 0.0893], ["O", "2a", 0.7855, 0, 0.5844], ["O", "2a", 0.8737, 0, 0.1889]], "relaxed_in": "r²SCAN+U (U = 1 eV on V)", "starting_structure": "a calculated one from the Alexandria database", "slab": {"atoms": 81, "thickness_A": 18.2, "surface_cell": {"a": 3.32, "b": 16.79, "gamma": 95.7}}}, "values": {"mean_surface_energy_J_per_m2": null, "ionisation_energy_eV": null, "electron_affinity_eV": null}, "ground_state": {"method": "r²SCAN+U", "program": "dft", "energy_above_hull_meV_per_atom": 79, "magnetic_order": "ferromagnetic", "kind_of_order_is_decided_in_this_method": false}, "notes_on_the_results": {"notes": ["Those differ slightly, which adds to the error of any difference between the runs, and can by itself fail a check.", "As cut, the slab has an electric field inside, from a polar cut or from charge that passes between its sides, and it wasn't relaxed. Another termination of this face needn't have one. Such a field tilts a slab's levels, and makes its energy depend on its thickness. So its figures are unreliable, and none is given as a value.", "The remaining notes are on the crystal's structure and ground state.", "The magnetic order is undecided, since the lowest states are too close to rank with confidence.", "The gap depends on the order: in r²SCAN+U and on the same k-points, another state, with opposed spins and no net moment, has a gap that is 0.08 eV wider."], "on_the_method": {"known_error": "None applies, since it gives no value."}}, "run_times": {"this_property": ["The learned potential PET-OMat, first guess at the structure, which DFT may not use (9 atoms): 14 s on 4 vCPUs (Intel Xeon).", "The learned potential PET-OMat, screening and relaxations of candidate slabs, 5 runs (at most 96 atoms): from 60 s (1 face) to 7.3 min (14 faces) on 16 vCPUs (AMD EPYC), summing to 16 min.", "r²SCAN+U single point, 18 runs (spin-polarised): from 13 s (9 atoms, 324 k-points) to 7.3 min (81 atoms, 18 k-points, cell with vacuum) on 16 vCPUs (AMD EPYC), summing to 37 min.", "r²SCAN+U relaxation in a fixed cell, 6 runs (spin-polarised): from 39 s (9 atoms, 315 k-points, 10 steps) to 23 min (99 atoms, 12 k-points, cell with vacuum, 13 steps) on 16 vCPUs (AMD EPYC), summing to 33 min.", "r²SCAN+U single point with band energies, 2 runs (spin-polarised, cell with vacuum): 2.2 min (54 atoms, 27 k-points, bands at 29 k-points) and 4.8 min (99 atoms, 15 k-points, bands at 17 k-points) on 16 vCPUs (AMD EPYC).", "r²SCAN+U single point with band energies, 2 runs (9 atoms, bands at 1 k-point, spin-polarised): 10 s (60 k-points) and 18 s (162 k-points) on 4 vCPUs (AMD EPYC).", "HSE06 single point with band energies (9 atoms, 60 k-points, bands at 5 k-points, spin-polarised): 30 s on 16 vCPUs (AMD EPYC).", "HSE06 single point, unfinished (63 atoms, 6 k-points, spin-polarised, cell with vacuum): 5.0 h on 16 vCPUs (AMD EPYC).", "HSE06 single point (36 atoms, 10 k-points, spin-polarised, cell with vacuum): 67 min on 16 vCPUs (AMD EPYC).", "r²SCAN+U single point (81 atoms, 68 k-points, spin-polarised, cell with vacuum): 81 min on 32 vCPUs (Intel Xeon).", "Together these used 166 vCPU-hours.", "These runs were for 4 cuts of its faces together."]}}